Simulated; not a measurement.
{"formula": "BaHg2O2Cl2", "space_group": "P4/mbm", "property": "Bader charges", "method": {"name": "r²SCAN, with Bader's analysis of the density", "program": "our DFT code", "known_error": "In our tests on over 100 crystals, our DFT code's and VASP's mean charges of an element differed by 0.01 e in the median, and by about 0.3 e at most, in perchlorates, where our DFT code's match a calculation with all the electrons."}, "notes": ["Sites are numbered by element in the order of the structure's list, and are given only where an element's atoms differ by 0.05 e or more.", "A Bader charge is not an oxidation state: in a salt it's usually smaller, and in an alloy it also counts how the atoms share the space.", "Our own script averages the atoms' charges, and gives any maximum of the density on a bond between two like atoms of a non-metal or metalloid to those atoms.", "The values leave out spin–orbit coupling.", "The remaining notes are on the crystal's structure and ground state.", "The gap in r²SCAN is typically 20 to 30% too narrow, by our tests."], "values": {"mean_charges_e": {"Ba": 1.65, "Hg": 0.93, "O": -1.04, "Cl": -0.72}, "charges_of_unlike_sites_e": {"Cl1": -0.67, "Cl2": -0.8, "Cl3": -0.71}, "mean_basin_volumes_Å3": {"Ba": 25.4, "Hg": 21.7, "O": 14.4, "Cl": 28.2}}, "structure": {"cell": {"a": 11.906, "c": 4.343}, "sites": [["Ba", "4g", 0.1361, 0.6361, 0], ["Hg", "8j", 0.078, 0.1727, 0.5], ["O", "8j", 0.086, 0.7714, 0.5], ["Cl", "2a", 0, 0, 0], ["Cl", "2c", 0, 0.5, 0.5], ["Cl", "4g", 0.329, 0.829, 0]], "relaxed_in": "r²SCAN", "starting_structure": "a calculated one from the Materials Project"}, "ground_state": {"method": "r²SCAN", "program": "our DFT code", "energy_above_hull_meV_per_atom": 0, "magnetic_order": "none"}, "run_times": {"this_property": ["Our DFT code, r²SCAN single point with Bader charges (28 atoms, 80 k-points): 18 s on 16 vCPUs (AMD EPYC)."]}}